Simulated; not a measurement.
{"formula": "Pd2Sb", "space_group": "Cmc2_1", "property": "Seebeck coefficient against doping and temperature", "of": {"carriers": "electrons"}, "method": {"name": "Boltzmann equation at a constant relaxation time, on r²SCAN's bands with spin–orbit coupling", "program": "Our DFT code and BoltzTraP2 26.3.1", "known_error": "In our tests on six undoped semimetals at 300 K, it had the wrong sign in four, and missed the measured coefficients by 9 to 177 μV/K. In later tests with our DFT code on ScAs and WSi₂, whose bands overlap by over 1 eV, it had the right signs, and missed their small coefficients by up to 7 μV/K. Our only test on a doped crystal whose bands overlap by over 0.1 eV in r²SCAN was Cu₃SbSe₄, which is really a semiconductor, and there it missed measured coefficients by up to 340 μV/K. Our checks add no k-points between the lines that a note describes, so a value can occasionally be off by several times what they show, above all where many bands cross near an edge, as in a supercell."}, "notes": ["Each mass is that of one parabolic band with as many electrons and the same conductivity or Seebeck coefficient. Those are of the electrons alone, and count the undoped crystal's own among them.", "The values without an axis are for grains of all orientations side by side.", "While one sign of carrier conducts, the coefficient depends on how the relaxation time changes with energy, and not on its length. The second set of values has scattering in proportion to the density of states, which in doped crystals missed measurements by more, nearly always falling short, and sometimes had the wrong sign. Among undoped semimetals it had the measured sign in CoSi, NbP, NbAs, TaAs and ScAs, but on r²SCAN's bands not in Fe₂VAl.", "Doping only moves the Fermi level in the static crystal's bands, which is crude at 10²¹ per cm³. Phonon drag and polarons are left out, and whether the crystal can be so doped or so heated isn't calculated."], "caution": "Some of these results are doubtful; see the notes after them.", "structure": {"cell": {"a": 3.459, "b": 17.542, "c": 6.958}, "sites": [["Pd", "4a", 0, 0.0384, 0], ["Pd", "4a", 0, 0.1752, 0.3969], ["Pd", "4a", 0, 0.3298, 0.5506], ["Pd", "4a", 0, 0.4135, 0.1772], ["Sb", "4a", 0, 0.2048, 0.7768], ["Sb", "4a", 0, 0.4426, 0.806]], "relaxed_in": "r²SCAN", "starting_structure": "a calculated one from the Materials Project"}, "values": {"net_doping_per_cm3": [1e+18, 1e+19, 1e+20, 1e+21], "seebeck_coefficient_microvolt_per_K": {"300 K": [-1, -1, -1, 1], "600 K": [2, 2, 2, 3], "900 K": [8, 8, 7, 5]}, "seebeck_coefficient_with_scattering_by_density_of_states_microvolt_per_K": {"300 K": [-2, -2, -2, -5], "600 K": [-9, -9, -9, -9], "900 K": [-14, -14, -13, -11]}, "seebeck_coefficient_by_axis_microvolt_per_K": {"a": {"300 K": [-1, -1, -1, -1], "600 K": [2, 2, 1, -1], "900 K": [5, 5, 4, -1]}, "b": {"300 K": [4, 4, 5, 11], "600 K": [12, 12, 12, 17], "900 K": [20, 20, 20, 21]}, "c": {"300 K": [-8, -8, -8, -6], "600 K": [-7, -7, -7, -6], "900 K": [-1, -1, -2, -3]}}, "conductivity_over_relaxation_time_1e18_per_ohm_m_s": {"300 K": [190, 190, 190, 190], "600 K": [190, 190, 190, 190], "900 K": [200, 200, 200, 190]}, "conductivity_over_relaxation_time_by_axis_1e18_per_ohm_m_s": {"a": {"300 K": [230, 230, 230, 240], "600 K": [240, 240, 240, 240], "900 K": [240, 240, 240, 240]}, "b": {"300 K": [180, 180, 180, 170], "600 K": [180, 180, 180, 160], "900 K": [170, 170, 170, 160]}, "c": {"300 K": [170, 170, 170, 180], "600 K": [170, 170, 170, 180], "900 K": [170, 170, 170, 170]}}, "undoped_seebeck_coefficient_microvolt_per_K": {"300 K": -1, "600 K": 2, "900 K": 8}, "undoped_seebeck_coefficient_with_scattering_by_density_of_states_microvolt_per_K": {"300 K": -2, "600 K": -9, "900 K": -14}, "undoped_seebeck_coefficient_by_axis_microvolt_per_K": {"a": {"300 K": -1, "600 K": 2, "900 K": 5}, "b": {"300 K": 4, "600 K": 12, "900 K": 20}, "c": {"300 K": -8, "600 K": -7, "900 K": -1}}, "undoped_conductivity_over_relaxation_time_1e18_per_ohm_m_s": {"300 K": 190, "600 K": 190, "900 K": 200}, "undoped_conductivity_over_relaxation_time_by_axis_1e18_per_ohm_m_s": {"a": {"300 K": 230, "600 K": 240, "900 K": 240}, "b": {"300 K": 180, "600 K": 180, "900 K": 180}, "c": {"300 K": 170, "600 K": 170, "900 K": 170}}, "undoped_carriers_of_each_sign_per_cm3": {"300 K": 1.1e+21, "600 K": 1.2e+21, "900 K": 1.3e+21}, "fermi_level_above_the_conduction_band_bottom_eV": {"300 K": [0.4, 0.4, 0.4, 0.47], "600 K": [0.4, 0.4, 0.41, 0.47], "900 K": [0.4, 0.4, 0.41, 0.48]}, "conductivity_mass_in_electron_masses": {"300 K": [0.28, 0.28, 0.28, 0.37], "600 K": [0.31, 0.31, 0.32, 0.4], "900 K": [0.36, 0.36, 0.37, 0.43]}, "seebeck_mass_in_electron_masses": {"300 K": [0.89, 0.88, 0.86, 0.59], "600 K": [0.86, 0.86, 0.85, 0.68], "900 K": [0.85, 0.85, 0.85, 0.76]}, "highest_power_factor_over_relaxation_time_1e10_W_per_m_K2_s": {"300 K": null}, "doping_at_that_power_factor_per_cm3": {"300 K": null}, "seebeck_coefficient_at_that_power_factor_microvolt_per_K": {"300 K": null}, "overlap_of_these_bands_eV": 0.92}, "ground_state": {"method": "r²SCAN", "program": "our DFT code", "energy_above_hull_meV_per_atom": 0, "magnetic_order": "none"}, "notes_on_the_results": {"notes": ["The undoped crystal's own electrons and holes change the coefficient by 10 μV/K or more up to 10²¹ per cm³ at 300 K, up to 10²¹ at 600 K and up to 10²¹ at 900 K, and the second set's often at heavier doping and lower temperature too. Those values, of which some even have their sign reversed, hang on the overlap, and on giving electrons and holes the same relaxation time. HSE06 gives these bands no gap.", "The bands have an overlap of 0.92 eV, against an overlap of 0.75 eV without spin–orbit coupling. A narrow gap or an overlap can change much with the method, and these results with it.", "Within 0.3 eV of their bottom, the conduction bands have minima at a point near k = (0.22, 1, 0.25) (4 valleys, in one spin–orbit branch), at a point near k = (0.21, 0.99, 0.25) (4 valleys, in one spin–orbit branch, 0.04 eV higher), at a point near k = (0.19, 0.49, 0) (4 valleys, in one spin–orbit branch, 0.10 eV higher), at a point near k = (0.28, 0, 0) (2 valleys, in one spin–orbit branch, 0.12 eV higher) and further off at other points. Here k is in the reciprocal axes of the conventional cell. Valleys with a barrier of under 15 meV between them count as one. Where the coupling parts the spins, a valley that is named for a point may lie beside it. Where two bands cross, the interpolation can make the crossing look like a valley.", "The sums count the calculated bands' states within 1.2 eV of the band edges, with BoltzTraP2's limit on the Fermi function's argument (fd._FD_XMAX) set to 60. For the second set, our script finds the mean squared velocity at each energy in bins of 0.005 meV, on up to eight randomly shifted k-meshes.", "BoltzTraP2 interpolated the bands from 2,218 k-points that symmetry leaves distinct, and misses further points in and around the overlap by about 3 meV. The crystal's lattice planes lie up to 8.8 Å apart, so each k-point near a band edge was put on a line of 16 across the zone, at right angles to those planes. As a check, the sums were repeated with lines of half as many, and with a Fourier series that is smoother from one line to the next, and on a coarser mesh of the interpolated bands, each time with other random shifts. That changes the given tables of Seebeck coefficients and conductivities by 2% or less, with a coefficient's size taken as at least 86 μV/K and at most 500. Any that it changes by over 5%, or doesn't give, is null, as is an axis's coefficient wherever its conductivity is. So is any mass or power factor that rests on one, or itself changes by over 10%, or whose best doping isn't settled.", "If the real crystal has a gap, even HSE06 may leave it too narrow or closed, since the structure was relaxed without one, which can move the bonds that set it.", "The undoped values hang on the overlap, and the coefficient above all on the assumption that electrons and holes have the same relaxation time. At 600 and 900 K the two sets disagree even in its sign, so the bands alone don't settle it.", "The highest power factor is sought among the dopings of 10¹⁷ to 10²¹ per cm³ that give the coefficient the carriers' own sign, and leave the Fermi level within 0.5 eV of the overlap. At 600 and 900 K there is no such doping.", "The remaining notes are on the crystal's structure and ground state.", "An estimate puts this formula's other structure higher. It rests on a stored DFT result in ABINIT's r²SCAN, shifted by a fit to the scale of our DFT code's r²SCAN. Only the shift depends on a structure that a learned potential relaxed."]}, "run_times": {"this_property": ["Our DFT code, r²SCAN+SOC single point with band energies, 7 runs (12 atoms, 240 k-points): from 54 s (bands at 51 k-points) to 1.9 min (bands at 142 k-points) on 16 vCPUs (AMD EPYC), summing to 11 min.", "Our DFT code, r²SCAN+SOC single point with band energies, 8 runs (12 atoms, 240 k-points): from 2.8 min (bands at 176 k-points) to 8.5 min (bands at 175 k-points) on 16 vCPUs (Intel Xeon), summing to 38 min.", "BoltzTraP2, band interpolation and Boltzmann transport, 4 runs (12 atoms, 24 bands): from 82 s to 3.2 min (both of those: 2,218 irreducible k-points) on 4 vCPUs, summing to 9.4 min.", "BoltzTraP2, band interpolation and search for valleys (12 atoms, 24 bands, 818 irreducible k-points): 26 s on 4 vCPUs (Intel Xeon).", "Together these used 14 vCPU-hours."]}}